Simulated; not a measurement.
{"material": "amorphous Mg₃₈Al₃₁Si₃₁ oxide", "nominal_atomic_percent": {"Al": 12.58, "Mg": 15.42, "O": 59.43, "Si": 12.58}, "how_its_cells_were_made": "The learned potential PET-MAD-S 1.6 cooled 6 melts of about 97 atoms (starting temperature 3800 to 4300 K) at 84 to 96 K/ps, with its pressure corrected to DFT's, to 45% of their starting temperature, and then to 300 K in a few ps. VASP, in r²SCAN+rVV10 without spin, then relaxed each glass's atoms and volume at 0 K. Springs kept the hot anions from pairing. So fast a quench leaves more disorder than a real glass has, and the composition may really crystallise or unmix.", "cell": "Number 1 of 6. One cell's values scatter about the glass's.", "atoms_in_the_cell": {"Al": 12, "Mg": 15, "O": 57, "Si": 12}, "structure": {"method": "A learned potential's quench, last relaxed in r²SCAN+rVV10 by our DFT code.", "cubic_cell_side_angstrom": 10.43, "positions_angstrom": {"Al": [[4.34, 0.11, 6.98], [3.67, 4.97, 10.07], [4.11, 7.28, 7.86], [8.45, 1.56, 2.42], [5.58, 1.66, 2.08], [0.74, 4.77, 9.93], [5.61, 1.63, 4.93], [2.26, 9.93, 8.79], [8.17, 5.36, 10.09], [1.65, 1.12, 6.49], [3.55, 3.61, 3.59], [4.38, 6.85, 2.33]], "Mg": [[5.81, 7.4, 0.26], [1.54, 7.28, 9.04], [1.61, 8.83, 6.12], [8.09, 4.83, 6.73], [0.58, 2.98, 4.29], [2.56, 1.98, 1.51], [5.99, 4.44, 1.6], [4.19, 9.53, 2.94], [2.75, 2.44, 9.02], [0.21, 6.15, 4.86], [5.29, 4.61, 5.76], [9.54, 9.9, 8.0], [7.65, 1.91, 6.9], [9.75, 4.13, 2.0], [9.71, 8.96, 3.0]], "O": [[0.68, 4.97, 8.22], [3.21, 6.19, 8.93], [10.43, 9.2, 4.94], [7.15, 4.77, 4.96], [7.9, 8.44, 7.63], [3.5, 0.68, 8.43], [7.32, 0.75, 1.2], [5.0, 1.06, 0.51], [4.48, 3.55, 9.2], [6.96, 2.75, 2.58], [9.76, 2.11, 1.33], [8.92, 0.32, 3.6], [5.19, 8.99, 7.17], [0.31, 5.66, 2.84], [0.03, 10.11, 1.27], [4.49, 2.96, 4.94], [9.58, 4.48, 0.12], [2.74, 8.45, 7.83], [1.92, 7.04, 5.35], [4.75, 8.36, 1.5], [9.21, 3.06, 3.6], [3.75, 5.24, 4.25], [0.46, 1.31, 5.21], [8.47, 7.56, 3.15], [5.72, 1.04, 6.55], [2.01, 2.98, 3.09], [9.19, 6.46, 6.18], [2.98, 0.13, 5.84], [1.93, 8.99, 10.24], [0.99, 10.33, 7.59], [8.76, 0.35, 6.4], [10.3, 7.95, 8.17], [0.68, 4.38, 5.59], [1.45, 1.33, 10.27], [9.33, 0.64, 9.48], [3.99, 7.79, 3.94], [4.46, 3.1, 2.11], [6.66, 1.83, 9.06], [8.0, 4.88, 2.57], [2.79, 6.17, 2.06], [6.45, 3.86, 7.44], [0.91, 6.37, 0.27], [2.22, 3.92, 10.38], [1.07, 8.14, 2.23], [6.52, 9.68, 9.48], [2.59, 10.4, 2.08], [4.37, 6.42, 6.32], [6.0, 6.25, 2.83], [6.84, 4.18, 10.14], [7.61, 6.64, 0.78], [8.32, 6.0, 8.48], [1.58, 2.66, 7.37], [5.72, 7.3, 8.77], [4.82, 5.71, 0.71], [7.24, 2.32, 4.95], [5.27, 0.66, 3.48], [9.29, 3.31, 7.14]], "Si": [[7.57, 6.48, 2.47], [6.43, 0.69, 10.25], [0.4, 3.83, 7.09], [3.44, 6.66, 4.96], [6.07, 3.38, 8.94], [10.3, 1.01, 0.23], [7.67, 3.61, 3.95], [9.02, 7.18, 7.59], [6.39, 8.67, 8.19], [1.55, 9.46, 1.32], [9.66, 0.2, 5.08], [1.27, 6.53, 1.87]]}}, "density": {"method": "The volume that VASP's r²SCAN+rVV10 gave after the learned potential's quench.", "known_error": "It was 4% from the measured density (root mean square) in 45 oxide glasses and dense films.", "g_per_cm3": 2.84}, "thermal_conductivity": {"method": "Calculated by the harmonic theory of Allen and Feldman, in r²SCAN+rVV10 without spin, by our plane-wave PAW DFT code. That relaxed the cell's atoms again at its volume, to 0.003 eV/Å, and found its force constants by perturbation theory, at 500 eV and Γ. They were interpolated to 4×4×4 wavevectors, with the long-ranged forces of the Born charges. A mode's diffusivity sums its couplings to the others by the heat flux, and we gave that sum's delta function a Gaussian's standard deviation of 1.5 meV, which is four spacings of the lower half of the modes. The modes have Bose–Einstein statistics, and the structure is frozen at every temperature. Anharmonicity, the long free paths of sound waves, any electrons' heat and a film's interfaces are left out.", "known_error": "It usually reads low, and it failed its check on films. For about 55 bulk oxide glasses at room temperature, it gave a median 0.8 of the measured value, and 0.65 to 1.1 for eight in ten. About a quarter of those were measured as diffusivities, which we multiplied by our own heat capacities. For 19 oxide and nitride films the median was 0.8 too, but that range was 0.5 to 1.6, and it predicted the changes between one laboratory's films no better than assuming none. In–Zn and In–Ga–Zn oxides read 0.45 to 0.75, and no oxide of Hf or Zr could be checked. Other temperatures are nearly unchecked, and the cold values can be much lower still, as Si₃N₄'s was at 100 K.", "at_300_k_w_per_m_k": 1.14, "along_x_y_and_z_at_300_k_w_per_m_k": [1.15, 1.15, 1.12], "by_temperature_w_per_m_k": {"100 K": 0.5, "150 K": 0.75, "200 K": 0.926, "250 K": 1.05, "300 K": 1.14, "400 K": 1.25, "500 K": 1.32, "600 K": 1.36}}, "dielectric_response": {"method": "Perturbation theory in r²SCAN+rVV10 by our DFT code, on a shifted 2×2×2 mesh, with the ions' part from the harmonic modes at Γ. One soft mode can dominate that part in a cell.", "known_error": "These weren't themselves checked against measurements. In 356 oxide cells both constants were a median 2% above those of a method in VASP, whose static constant erred by about 25% against measured oxides. That one was 1.6 to 1.8 times too high for five of nine films with much La or Zr, and only 0.4 to 0.6 of the four highest measured constants, those of Nb₂O₅, SrTa₂O₆, LaLuO₃ and a bismuth borate.", "electronic_dielectric_constant": 2.59, "static_dielectric_constant": 7.45, "mean_born_charges_e": {"Al": 2.63, "Mg": 2.03, "O": -1.74, "Si": 3.09}}, "run_times": ["r²SCAN+rVV10 relaxation, perturbation theory with a field and Allen–Feldman sums in our DFT code (96 atoms): 394 s on 16 vCPUs (AMD EPYC)."]}